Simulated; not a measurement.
{"formula": "CsRb2SiF7", "space_group": "P4/mbm", "property": "surface energy and band edges", "of": {"face": "(1 1 0)", "termination": "half a plane of Cs2F2, with Rb at 0.64 Å beneath it as cut"}, "method": {"name": "r²SCAN on a slab, with HSE06 for the band edges that are marked so", "program": "dft", "known_error": "In our tests on ten faces, ionisation energies were on average 0.4 eV off in HSE06 and 0.8 in r²SCAN, and up to 1.1 and 1.7 too low (MgO), and seven faces' affinities 0.3 and 0.4 eV off on average, and up to 0.9 and 1.2; the surface energy is untested."}, "notes": ["The cut leaves half of one plane on each side, and a face that ends in a whole plane can have very different values.", "The cut breaks 12.0 Rb–F (2.86 to 2.91 Å) and 6.0 Cs–F (3.06 Å) bonds per nm², for the two new faces together.", "The slab is bare and stoichiometric. A learned potential (PET-OMat) chose its cut and starting positions, from which r²SCAN relaxed it, with its middle held. A reconstruction may have been missed.", "The remaining notes are on the crystal's structure and ground state.", "The gap of a halide in r²SCAN is typically 25 to 35% too narrow, by our tests."], "caution": "Some of these results are doubtful; see the notes after them.", "structure": {"cell": {"a": 8.031, "c": 5.859}, "sites": [["Cs", "2a", 0, 0, 0], ["Rb", "4h", 0.1935, 0.6935, 0.5], ["Si", "2d", 0, 0.5, 0], ["F", "2b", 0, 0, 0.5], ["F", "4g", 0.1488, 0.6488, 0], ["F", "8k", 0.3948, 0.8948, 0.2068]], "relaxed_in": "r²SCAN", "starting_structure": "a measured one from the Crystallography Open Database", "slab": {"atoms": 66, "thickness_A": 17.0, "surface_cell": {"a": 5.86, "b": 11.36, "gamma": 90.0}}}, "values": {"surface_energy_J_per_m2": 0.26, "ionisation_energy_eV": 5.83, "electron_affinity_eV": -0.79, "ionisation_energy_hse06_eV": 6.85, "electron_affinity_hse06_eV": -0.95, "tensile_surface_stress_averaged_over_directions_N_per_m": 0.2, "outer_atoms_move_out_from_slab_middle_A": {"Cs": -0.14, "F": -0.22}}, "ground_state": {"method": "r²SCAN", "program": "dft", "energy_above_hull_meV_per_atom": 0, "magnetic_order": "none"}, "notes_on_the_results": {"notes": ["The slab's lowest empty level lies 1.0 eV below the crystal's conduction band. It isn't counted as a state of the face, since it is bound by under 0.7 eV, if at all, and so probably spreads into the vacuum.", "The gap is wider than any in our tests, so the band edges may be off by more than in those."]}, "run_times": {"this_property": ["The learned potential PET-OMat, first guess at the structure, which DFT may not use (22 atoms): 9 s on 4 vCPUs (AMD EPYC).", "The learned potential PET-OMat, screening and relaxations of candidate slabs, 3 runs (at most 128 atoms): from 2.1 min (1 face) to 7.8 min (13 faces) on 16 vCPUs, summing to 12 min.", "r²SCAN relaxation in a fixed cell, 6 runs (cell with vacuum): from 23 s (44 atoms, 6 k-points, 6 steps) to 2.1 min (110 atoms, 3 k-points, 7 steps) on 16 vCPUs (AMD EPYC), summing to 4.9 min.", "r²SCAN single point, 8 runs (cell with vacuum): from 19 s (44 atoms, 12 k-points) to 1.7 min (110 atoms, 8 k-points) on 16 vCPUs (AMD EPYC), summing to 6.5 min.", "r²SCAN single point, 5 runs: from 11 s (22 atoms, 36 k-points) to 33 s (44 atoms, 6 k-points, cell with vacuum) on 4 vCPUs (AMD EPYC), summing to 1.7 min.", "r²SCAN single point with band energies, 3 runs (cell with vacuum): from 74 s (66 atoms, 12 k-points, bands at 22 k-points) to 4.0 min (110 atoms, 8 k-points, bands at 18 k-points) on 16 vCPUs (AMD EPYC), summing to 6.6 min.", "r²SCAN single point with band energies, 2 runs (22 atoms, bands at 1 k-point): 8 s (16 k-points) and 9 s (36 k-points) on 4 vCPUs (AMD EPYC).", "HSE06 single point (22 atoms, 16 k-points): 14 s on 16 vCPUs (AMD EPYC).", "HSE06 single point, 3 runs (cell with vacuum): from 65 s (44 atoms, 6 k-points) to 2.0 min (66 atoms, 3 k-points) on 16 vCPUs (AMD EPYC), summing to 4.6 min.", "Together these used 9.5 vCPU-hours.", "These runs were for 3 cuts of its faces together."]}}